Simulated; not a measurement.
{"formula": "Rb2CaPbBi2", "space_group": "Ibam", "property": "orbital make-up of the electronic states", "method": {"name": "r²SCAN+rVV10, with Löwdin's projections of the states", "program": "our DFT code", "known_error": "In our tests on 61 crystals, our DFT code and VASP agreed within 0.05 eV on a centre and 1 point on a share nine times in ten, but another choice of orbitals often changes a share by 10 to 60% of itself, and typically moves a centre by 0.1 eV, or by 0.3 for an early metal's d and 0.7 for a metal's p."}, "notes": ["Our DFT code projects the states on free atoms' orbitals, made orthogonal by Löwdin's method, and our own script averages over energy, so counts and shares are approximate.", "A shell's centre is the mean energy of the middle 80% of its filled states, over all its element's atoms, and its marks are the means around their 10% and 90% points. Its count includes its share of the bonds, so a formally empty shell has one too.", "Energies are from the valence-band top, and states are counted down to −17 eV. A shell may have gaps between its marks, so its centre is a mean and needn't be a level. Weight in a distant band can pull a mark far out, and the centre too.", "The shares of the highest filled and the lowest empty state are means over any states that are degenerate with them. Those within 0.3 eV can differ, since a flatter band nearby can outweigh that state.", "The rest of the states lies in shells that aren't named, such as most elements' outer s, or in no orbital, as between the atoms. Most metals' empty p shells aren't projected on, so their neighbours' counts and shares take in part of that weight.", "The empty d shell of Ca is projected on for the shares, and not for the counts.", "The d shell of Ca is wide enough to take in part of the neighbours' states, so its weight in the filled states can be too high.", "These states are calculated without spin–orbit coupling, which would split Bi 6p, Pb 6p and Rb 4p, and could mix or swap the make-up of the band edges.", "The remaining notes are on the crystal's structure and ground state.", "The ground state's two gaps alone don't show whether spin–orbit coupling has inverted the bands.", "Without spin–orbit coupling, the gap in r²SCAN+rVV10 of a compound of Pb, Bi or Po can be far wider than the real one, as it is in PbTe and Bi₂Te₃.", "With spin–orbit coupling a gap in r²SCAN+rVV10 is usually too narrow, unless the bands are inverted, so it needn't be nearer the real one than the gap without."], "values": {"filled_shells": {"Rb 4p": {"electrons_per_atom": 6.0, "centre_eV": -12.76, "lower_mark_eV": -12.8, "upper_mark_eV": -12.7}, "Pb 6s": {"electrons_per_atom": 1.9, "centre_eV": -8.26, "lower_mark_eV": -10.7, "upper_mark_eV": -2.9}, "Pb 6p": {"electrons_per_atom": 2.2, "centre_eV": null, "lower_mark_eV": null, "upper_mark_eV": -1.7}, "Bi 6s": {"electrons_per_atom": 1.8, "centre_eV": -10.52, "lower_mark_eV": -11.2, "upper_mark_eV": -8.6}, "Bi 6p": {"electrons_per_atom": 4.3, "centre_eV": -1.83, "lower_mark_eV": -3.3, "upper_mark_eV": -0.8}}, "shares_within_0.3_eV_of_the_valence_band_top_percent": {"Bi 6p": 64, "Pb 6s": 13, "Ca 3d": 10, "Pb 6p": 3, "Bi 6s": 1, "the rest": 9}, "shares_within_0.3_eV_of_the_conduction_band_bottom_percent": {"Pb 6p": 31, "Bi 6p": 22, "Ca 3d": 16, "Bi 6s": 5, "the rest": 26}, "shares_of_the_highest_filled_state_percent": {"Bi 6p": 70, "Pb 6s": 15, "Ca 3d": 7, "Bi 6s": 1, "the rest": 7}, "shares_of_the_lowest_empty_state_percent": {"Pb 6p": 30, "Bi 6p": 28, "Ca 3d": 10, "Bi 6s": 4, "the rest": 28}}, "structure": {"cell": {"a": 7.491, "b": 17.464, "c": 7.655}, "sites": [["Rb", "8j", 0.2264, 0.3231, 0], ["Ca", "4a", 0, 0, 0.25], ["Pb", "4b", 0.5, 0, 0.25], ["Bi", "8j", 0.2403, 0.1061, 0]], "relaxed_in": "r²SCAN+rVV10", "starting_structure": "a calculated one from the Alexandria database"}, "ground_state": {"method": "r²SCAN+rVV10", "program": "our DFT code", "energy_above_hull_meV_per_atom": 26, "magnetic_order": "none"}, "notes_on_the_results": {"notes": ["Part of Pb 6p lies far down, among the s bands, which pull its lower mark down to −7.7 eV, and can pull its centre too, which comes out at −2.76 eV, so neither is given as a value.", "The highest energy at which Rb 4p holds most of the states is −12.67 eV, and the next band begins 1.25 eV above that."]}, "run_times": {"this_property": ["Our DFT code, r²SCAN+rVV10 single point with density of states, 2 runs (12 atoms, 5×5×5 k-mesh, 8×8×8 k-mesh for the density of states): 45 to 58 s each on 16 vCPUs.", "Of these, the runs added for the analysis of the shells (methods run: r²SCAN+rVV10) used 15 vCPU-minutes.", "Of these, the runs added for the analysis of the band edges (methods run: r²SCAN+rVV10) used 12 vCPU-minutes.", "A calculation may also rest on runs that weren't added for it."]}}